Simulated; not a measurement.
{"series": "B on In's site in different crystals, at a charge of +3, as a scatterer of heat", "what_changes": "the host, in order of its own conductivity", "about": "These values are gathered from the members' own records, and the series may have further members that aren't given here. A pair of members is compared in the methods that have both. The methods disagree on it if two put it in opposite orders, each by more than any stated margin, and it's otherwise too close to tell if one is within that margin. Signs are counted likewise. A percentage is null where the mean size is within the margin. Agreement between methods doesn't show that they're right.", "quantities": [{"quantity": "the thermal resistivity that 1e20 defects per cm³ add at 300 K, in m K/kW", "methods_and_checks": ["Each value is from VASP's force constants in that method, our T-matrix for one defect, and phono3py's Boltzmann equation, with our own sum over the three lowest branches. HSE06 and PBEsol take part of their force constants from r²SCAN, so the three aren't independent. Scattering by free carriers is left out, and for dopants that give them the measured added resistivity is typically four times r²SCAN's. For other impurities r²SCAN's is typically off by a factor of 1.6, either way. Both missed our pass mark of 1.5. Defects nearly always lower the conductivity, so the tally of signs says little here."], "members": [{"member": "In2O3", "note": "It's at 24d (0.2838, 0, 0.25). In r²SCAN the guest has moved 0.8 Å off the site of the In that it replaces, so it isn't a plain substitution.", "r²SCAN": 30.2, "HSE06": 29.1, "PBEsol": 32.7}, {"member": "ordered InGaZnO4", "note": "In r²SCAN the guest has moved 0.8 Å off the site of the In that it replaces, so it isn't a plain substitution.", "r²SCAN": 24.5, "HSE06": 21.6, "PBEsol": 25.8}], "agreement": {"all methods": {"on_each_member's_sign": {"agree": 2, "disagree": 0}, "on_each_pair's_order": {"agree": 1, "disagree": 0}}, "HSE06 against r²SCAN": {"on_each_member's_sign": {"agree": 2, "disagree": 0}, "on_each_pair's_order": {"agree": 1, "disagree": 0}, "mean_difference": -2.0, "mean_absolute_difference_as_percent_of_the_mean_size": 7.3, "mean_absolute_difference_in_changes_between_members_as_percent_of_their_mean_size": 31.6}, "PBEsol against r²SCAN": {"on_each_member's_sign": {"agree": 2, "disagree": 0}, "on_each_pair's_order": {"agree": 1, "disagree": 0}, "mean_difference": 1.9, "mean_absolute_difference_as_percent_of_the_mean_size": 6.9, "mean_absolute_difference_in_changes_between_members_as_percent_of_their_mean_size": 21.1}}}, {"quantity": "the fall in the conductivity, as a mean over directions, at 300 K with 1e20 defects per cm³, in per cent", "methods_and_checks": ["Each value is from VASP's force constants in that method, our T-matrix for one defect, and phono3py's Boltzmann equation, with our own sum over the three lowest branches. HSE06 and PBEsol take part of their force constants from r²SCAN, so the three aren't independent. Scattering by free carriers is left out, and for dopants that give them the measured added resistivity is typically four times r²SCAN's. For other impurities r²SCAN's is typically off by a factor of 1.6, either way. Both missed our pass mark of 1.5. Defects nearly always lower the conductivity, so the tally of signs says little here."], "members": [{"member": "In2O3", "note": "It's at 24d (0.2838, 0, 0.25). In r²SCAN the guest has moved 0.8 Å off the site of the In that it replaces, so it isn't a plain substitution.", "r²SCAN": 28.0, "HSE06": 26.3, "PBEsol": 28.5}, {"member": "ordered InGaZnO4", "note": "In r²SCAN the guest has moved 0.8 Å off the site of the In that it replaces, so it isn't a plain substitution.", "r²SCAN": 37.6, "HSE06": 35.5, "PBEsol": 37.6}], "agreement": {"margin": 1.0, "all methods": {"on_each_member's_sign": {"agree": 2, "disagree": 0}, "on_each_pair's_order": {"agree": 1, "disagree": 0}}, "HSE06 against r²SCAN": {"on_each_member's_sign": {"agree": 2, "disagree": 0}, "on_each_pair's_order": {"agree": 1, "disagree": 0}, "mean_difference": -1.9, "mean_absolute_difference_as_percent_of_the_mean_size": 5.8, "mean_absolute_difference_in_changes_between_members_as_percent_of_their_mean_size": 4.2}, "PBEsol against r²SCAN": {"on_each_member's_sign": {"agree": 2, "disagree": 0}, "on_each_pair's_order": {"agree": 1, "disagree": 0}, "mean_difference": 0.25, "mean_absolute_difference_as_percent_of_the_mean_size": 0.8, "mean_absolute_difference_in_changes_between_members_as_percent_of_their_mean_size": 5.2}}}, {"quantity": "the guest's mean stiffness against being moved alone, as a change in per cent from that of the atom that it replaces", "methods_and_checks": ["Each value is from VASP's force constants in that method, our T-matrix for one defect, and phono3py's Boltzmann equation, with our own sum over the three lowest branches. HSE06 and PBEsol take part of their force constants from r²SCAN, so the three aren't independent. Scattering by free carriers is left out, and for dopants that give them the measured added resistivity is typically four times r²SCAN's. For other impurities r²SCAN's is typically off by a factor of 1.6, either way. Both missed our pass mark of 1.5."], "members": [{"member": "In2O3", "note": "It's at 24d (0.2838, 0, 0.25). In r²SCAN the guest has moved 0.8 Å off the site of the In that it replaces, so it isn't a plain substitution.", "r²SCAN": 53.0, "HSE06": 61.0, "PBEsol": 61.0}, {"member": "ordered InGaZnO4", "note": "In r²SCAN the guest has moved 0.8 Å off the site of the In that it replaces, so it isn't a plain substitution.", "r²SCAN": 50.0, "HSE06": 60.0, "PBEsol": 58.0}], "agreement": {"margin": 2.0, "all methods": {"on_each_member's_sign": {"agree": 2, "disagree": 0}, "on_each_pair's_order": {"agree": 0, "disagree": 0, "too_close_to_tell": 1}}, "HSE06 against r²SCAN": {"on_each_member's_sign": {"agree": 2, "disagree": 0}, "on_each_pair's_order": {"agree": 0, "disagree": 0, "too_close_to_tell": 1}, "mean_difference": 9.0, "mean_absolute_difference_as_percent_of_the_mean_size": 17.5, "mean_absolute_difference_in_changes_between_members_as_percent_of_their_mean_size": 66.7}, "PBEsol against r²SCAN": {"on_each_member's_sign": {"agree": 2, "disagree": 0}, "on_each_pair's_order": {"agree": 1, "disagree": 0}, "mean_difference": 8.0, "mean_absolute_difference_as_percent_of_the_mean_size": 15.5, "mean_absolute_difference_in_changes_between_members_as_percent_of_their_mean_size": 0.0}}}]}